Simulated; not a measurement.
{"formula": "MnSiF6", "space_group": "P2_1/c", "property": "effective masses", "method": {"name": "r²SCAN+U without spin–orbit coupling or phonons, as the bare bands' conductivity masses, averaged over each edge's carriers at 300 K", "program": "The DFT code and BoltzTraP2 26.3.1"}, "notes": ["A carrier's mass is the harmonic mean over directions.", "The distance to the next band is the least at one k-point, among the states within 0.1 eV of the edge.", "The moments are held in their order, which a real crystal may have lost at 300 K. Another order, even of nearly the same energy, can halve or double a heavy mass.", "Values are capped at 50 mₑ. A heavier mass is only rough, and the interpolation's noise can make it far too light.", "These masses can depend strongly on the U, and with the same U two codes differed by a quarter in one of our tests. Real carriers in such a crystal may hop as small polarons, which are left out.", "Coordinates of k are in the reciprocal axes of the conventional cell.", "The remaining notes are on the crystal's structure and ground state.", "In our tests on five chlorides and bromides, the gap in r²SCAN with a U was up to 1.5 eV too narrow. We have tested no fluoride, whose gap may be several eV too narrow.", "r²SCAN+U can choose the wrong magnetic order, or give one to a crystal that really has none."], "caution": "Some of these results are doubtful; see the notes after them.", "structure": {"cell": {"a": 5.069, "b": 5.28, "c": 8.896, "beta": 124.5}, "sites": [["Mn", "2a", 0, 0, 0], ["Si", "2d", 0.5, 0, 0.5], ["F", "4e", 0.1777, 0.172, 0.4492], ["F", "4e", 0.2851, 0.7306, 0.4506], ["F", "4e", 0.3819, 0.0206, 0.2802]], "relaxed_in": "r²SCAN+U (U = 1.7 eV on Mn)", "starting_structure": "a calculated one from the Alexandria database"}, "values": {"electron_mass_mₑ": 0.59, "electron_masses_by_direction_mₑ": {"along b": 0.58, "normal to the bc plane": 0.59, "along c": 0.6}, "electron_density_of_states_mass_mₑ": 0.58, "effective_density_of_conduction_states_at_300_K_per_cm3": 1.1e+19, "conduction_bottom_at": "Γ", "distance_to_the_next_conduction_band_of_its_spin_eV": 0.4, "hole_mass_mₑ": 17, "hole_masses_by_direction_mₑ": {"along b": 6.9, "along a": 37, "normal to the ab plane": "over 50"}, "hole_density_of_states_mass_mₑ": 16, "effective_density_of_valence_states_at_300_K_per_cm3": 1.6e+21, "valence_top_at": "zone-boundary point k = (0, 0, 0.5)", "distance_to_the_next_valence_band_of_its_spin_eV": 0.0}, "ground_state": {"method": "r²SCAN+U", "program": "dft", "energy_above_hull_meV_per_atom": 0, "magnetic_order": "antiferromagnetic", "kind_of_order_is_decided_in_this_method": false}, "notes_on_the_results": {"notes": ["The valence band comes within 0.02 eV of its top at Γ too.", "Holes, whose edge lies at the zone-boundary point k = (0, 0, 0.5): 6.90 mₑ along b, 37.3 along a and 6200 normal to the ab plane, with a harmonic mean of 17.4. Their band comes within 0.02 eV of that edge at Γ, where the gap counts as direct. Their density-of-states mass, with all bands and valleys, is 16.3 mₑ. At the edge's own wavevector, the next band of its spin lies 0.14 eV lower. Among the states within 0.1 eV of the edge, that vertical distance falls to zero.", "The remaining notes are on the crystal's structure and ground state.", "The magnetic order is undecided, since the lowest states are too close to rank with confidence.", "The gap depends on the order: in r²SCAN+U and on the same k-points, another state, with a net moment of 5.0 μB per formula unit, has a gap that is 0.33 eV narrower."], "on_the_method": {"known_error": "We have no test on magnets or on bands as narrow as its holes', whose masses depend strongly on the functional and the U, and whose real carriers often hop as small polarons."}}, "run_times": {"this_property": ["r²SCAN+U single point with band energies, 6 runs (16 atoms, 200 k-points, spin-polarised): from 14 s (bands at 1 k-point) to 45 s (bands at 320 k-points) on 16 vCPUs (AMD EPYC), summing to 3.2 min.", "BoltzTraP2, band interpolation and Boltzmann transport (16 atoms, 6 bands, 646 irreducible k-points): 12 s on 4 vCPUs (AMD EPYC).", "Together these used 53 vCPU-minutes."]}}